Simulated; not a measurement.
{"formula": "Au(O2)F", "space_group": "C222_1", "property": "orbital make-up of the electronic states", "method": {"name": "r²SCAN+rVV10, with Löwdin's projections of the states", "program": "our DFT code", "known_error": "In our tests on 61 crystals, our DFT code and VASP agreed within 0.05 eV on a centre and 1 point on a share nine times in ten, but another choice of orbitals often changes a share by 10 to 60% of itself, and typically moves a centre by 0.1 eV, or by 0.3 for an early metal's d and 0.7 for a metal's p."}, "notes": ["Our DFT code projects the states on free atoms' orbitals, made orthogonal by Löwdin's method, and our own script averages over energy, so counts and shares are approximate.", "A shell's centre is the mean energy of the middle 80% of its filled states, over all its element's atoms, and its marks are the means around their 10% and 90% points. Its count includes its share of the bonds, so a formally empty shell has one too.", "What a shell has below the lowest energy that is counted, as in the 2s bands of N, O and F, is left out, so its count can be short.", "Energies are from the valence-band top, and states are counted down to −12 eV. A shell may have gaps between its marks, so its centre is a mean and needn't be a level. Weight in a distant band can pull a mark far out, and the centre too.", "The shares of the highest filled and the lowest empty state are means over any states that are degenerate with them. Those within 0.3 eV can differ, since a flatter band nearby can outweigh that state.", "The rest of the states lies in shells that aren't named, such as most elements' outer s, or in no orbital, as between the atoms. Most metals' empty p shells aren't projected on, so their neighbours' counts and shares take in part of that weight.", "These states are calculated without spin–orbit coupling, which would split Au 5d."], "caution": "The crystal's structure or ground state is in some doubt; see the notes after the results.", "structure": {"cell": {"a": 6.755, "b": 7.64, "c": 4.171}, "sites": [["Au", "4a", 0.2246, 0, 0], ["O", "8c", 0.0952, 0.3643, 0.7847], ["F", "4b", 0, 0.1277, 0.25]], "relaxed_in": "r²SCAN+rVV10", "starting_structure": "a calculated one from the Alexandria database"}, "values": {"filled_shells": {"Au 5d": {"electrons_per_atom": 9.0, "centre_eV": -3.47, "lower_mark_eV": -6.9, "upper_mark_eV": -1.6}, "O 2p": {"electrons_per_atom": 4.1, "centre_eV": -4.92, "lower_mark_eV": -8.5, "upper_mark_eV": -0.7}, "F 2p": {"electrons_per_atom": 5.6, "centre_eV": -4.76, "lower_mark_eV": -7.0, "upper_mark_eV": -2.2}}, "shares_within_0.3_eV_of_the_valence_band_top_percent": {"O 2p": 73, "Au 5d": 19, "F 2p": 2, "the rest": 6}, "shares_within_0.3_eV_of_the_conduction_band_bottom_percent": {"O 2p": 58, "Au 5d": 33, "F 2p": 5, "the rest": 4}, "shares_of_the_highest_filled_state_percent": {"O 2p": 76, "Au 5d": 19, "the rest": 5}, "shares_of_the_lowest_empty_state_percent": {"O 2p": 55, "Au 5d": 35, "F 2p": 5, "the rest": 5}}, "ground_state": {"method": "r²SCAN+rVV10", "program": "our DFT code", "energy_above_hull_meV_per_atom": 145, "magnetic_order": "none"}, "notes_on_the_results": {"notes": ["The remaining notes are on the crystal's structure and ground state.", "In our tests on compounds of Rh, Ir, Pd, Pt or Au with oxygen or a halogen, so narrow a gap in r²SCAN+rVV10 was typically 45 to 65% narrower than HSE06's, which may itself be too wide."]}, "run_times": {"this_property": ["Our DFT code, r²SCAN+rVV10 single point with density of states (8 atoms, 150 k-points, 1,573-point k-mesh for the density of states): 13 s on 16 vCPUs (AMD EPYC)."]}}